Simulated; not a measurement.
{"formula": "ZrSnS3", "space_group": "Pnma", "property": "relaxed structure and ground state", "method": {"name": "revPBE+D3", "program": "dft", "in_general": "The crystal is relaxed with density functional theory in a plane-wave PAW code, using revPBE+D3, with spin. That is revPBE, a GGA functional, with the D3(BJ) correction for dispersion forces. DFT starts from a learned potential's guess (PET-MAD or PET-OMat) where that lies near the starting structure, and from the starting structure too where the guess goes far. A few collinear magnetic orders are tried wherever a moment survives, and the relaxation keeps the starting symmetry unless such an order lowers it. All this is at 0 K, for perfectly ordered crystals, without zero-point energy, spin–orbit coupling or a Hubbard U."}, "values": {"volume_Å3_per_atom": 22.33, "density_g_per_cm3": 4.55, "formation_energy_eV_per_atom": -1.194, "band_gap_eV": 0.68, "least_direct_gap_eV": 0.68, "magnetic_order": "none"}, "structure": {"cell": {"a": 8.974, "b": 3.689, "c": 13.489}, "sites": [["Zr", "4c", 0.1663, 0.25, 0.0483], ["Sn", "4c", 0.0262, 0.25, 0.6726], ["S", "4c", 0.0115, 0.25, 0.8892], ["S", "4c", 0.1631, 0.25, 0.487], ["S", "4c", 0.2759, 0.25, 0.2203]], "relaxed_in": "revPBE+D3", "starting_structure": "a measured one from the Crystallography Open Database", "before_relaxation": {"space_group": "Pnma", "cell": {"a": 9.188, "b": 3.717, "c": 13.839}, "sites": [["Zr", "4c", 0.1638, 0.25, 0.0495], ["Sn", "4c", 0.0367, 0.25, 0.6715], ["S", "4c", 0.0123, 0.25, 0.8924], ["S", "4c", 0.1682, 0.25, 0.4918], ["S", "4c", 0.2742, 0.25, 0.2166]]}}, "measured": ["Measured at 295 K: a = 9.188 Å, b = 3.717 Å and c = 13.839 Å (Meetsma et al., Acta Crystallographica C, 1993; COD 2001131). The relaxed volume is 5.5% smaller. In the measured cell, the relaxed fractional coordinates put every atom within 0.10 Å of its measured place."], "notes_on_the_results": {"notes": ["Relaxed ZrSnS₃: space group Pnma, 20 atoms in the primitive cell, 22.33 Å³ per atom, 4.55 g/cm³", "Neighbours: Zr has 6 S at 2.52 to 2.58 Å [ZrS₆ octahedron, angles 86 to 94°]. Sn has 6 S (4 at 2.64 to 2.92 and 2 at 3.30 Å) [2 more S at 3.58 Å]. S1 has 3 Zr (1 at 2.56 and 2 at 2.58 Å) and 1 Sn at 2.92 Å. S2 has 2 Zr at 2.54 Å and 3 Sn (1 at 2.79 and 2 at 3.30 Å). S3 has 1 Zr at 2.52 Å and 2 Sn at 2.64 Å. The shortest Zr–Zr distance is 3.69 Å, Sn–Sn 3.69 Å and Zr–Sn 3.72 Å.", "DFT ends in this structure both from the starting structure and from a learned potential's guess.", "Formation energy: −1.194 eV per atom, from hcp Zr (space group P6_3/mmc), white Sn (space group I4_1/amd; revPBE+D3 puts this form 96 meV per atom lower than grey Sn) and orthorhombic S₈ (space group Fddd).", "Magnetism: no moments survive from a start with parallel spins.", "Band gap (revPBE+D3): 0.68 eV, direct, at a point near k = (0.14, 0, 0). Here k is in the reciprocal axes of the conventional cell."]}, "run_times": {"this_calculation": ["revPBE+D3 single point, 4 runs (20 atoms): from 11 s (20 k-points, spin-polarised) to 19 s (128 k-points) on 4 vCPUs (AMD EPYC), summing to 61 s.", "revPBE+D3 relaxation, 3 runs (20 atoms): from 13 s (16 k-points, 6 steps) to 20 s (20 k-points, 10 steps) on 4 vCPUs (AMD EPYC), summing to 52 s.", "revPBE+D3 relaxation, 2 runs (20 atoms): 6 s (84 k-points, 2 steps) and 21 s (48 k-points, 5 steps) on 16 vCPUs.", "revPBE+D3 single point with band energies (20 atoms, 60 k-points, bands at 87 k-points): 14 s on 16 vCPUs (AMD EPYC).", "revPBE+D3 single point with band energies, 3 runs (20 atoms, 60 k-points): from 13 s (bands at 11 k-points) to 16 s (bands at 20 k-points) on 4 vCPUs (AMD EPYC), summing to 42 s.", "s-dftd3, D3 dispersion energies at several volumes (20 atoms): 1 s on 4 vCPUs (AMD EPYC).", "Together these used 21 vCPU-minutes."]}}